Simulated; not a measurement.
{"formula": "Co4Zn", "space_group": "I4/m", "property": "magnetic moments under pressure", "method": {"name": "r²SCAN, from cells of slightly less and more volume with the shape and atoms relaxed, at 0 K", "program": "dft", "known_error": "In our tests of r²SCAN on three strongly magnetic metals, the net moment's fall with pressure was within 12% of the measured one in two of them, but three times too small in YFe₂, and in 29 crystals whose d ln m/d ln V was 1 or more, another meta-GGA found no magnetic order in half, and typically differed by a factor of two in the rest."}, "notes": ["The remaining notes are on the crystal's structure and ground state.", "r²SCAN puts the magnetic metals Cr, Fe and Co too low in energy beside many of their compounds, so one that has been made can seem unstable, most of all where that element is among its competing phases.", "r²SCAN can give a metal moments that are too large, or that the real one lacks, and can choose the wrong order."], "values": {"log_moment_slope_with_log_volume": 0.46, "hydrostatic_bulk_modulus_GPa": 185}, "structure": {"cell": {"a": 5.626, "c": 3.556}, "sites": [["Co", "8h", 0.1973, 0.4052, 0], ["Zn", "2a", 0, 0, 0]], "relaxed_in": "r²SCAN", "starting_structure": "a calculated one from the Alexandria database"}, "ground_state": {"method": "r²SCAN", "program": "dft", "energy_above_hull_meV_per_atom": 63, "magnetic_order": "ferromagnetic"}, "notes_on_the_results": {"notes": ["With 2% less and more volume (steps of 0.02 in ln V), and the shape and atoms relaxed, in the same magnetic order, the pressure changes by +3.88 and −3.54 GPa, which is a bulk modulus of 185 GPa. Each 1% of volume changes a by 0.37% and c by 0.27%.", "The integral of the spin density's size, which is 1.60 μB per atom, changes by −0.96% when squeezed and by +0.90% when stretched, so d ln m/d ln V is 0.46. The net moment changes by −0.054 and +0.048 μB per formula unit."]}, "run_times": {"this_property": ["r²SCAN relaxation in a fixed cell, 5 runs (5 atoms, 2,048 k-points, spin-polarised): from 11 s (1 step) to 20 s (3 steps) on 16 vCPUs, summing to 69 s."]}}